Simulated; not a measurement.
{"formula": "Mg2ZnO3", "space_group": "P-3m1", "property": "point defect", "of": {"defect": "Mg on Zn's site"}, "method": {"name": "r²SCAN supercell at one k-point, searched from several starting structures in PBEsol, corrected for its size, and set against HSE06's band edges", "program": "VASP 6.6.1, with our DFT code for the band edges and the permittivity, and pydefect 0.10.1 for the correction", "known_error": "This sort of defect wasn't checked systematically, but donors' levels deeper than 0.1 eV were 0.4 eV from measured ones on average, and anion vacancies' 0.6 eV; formation energies were 0.5 eV off for Schottky and Frenkel pairs, nearly all in halides, and a like calculation of neutral oxygen vacancies was 0.8 eV off."}, "notes": ["Charges from +2 to −2 were calculated, in a supercell of 96 atoms whose images lie 10.4 Å apart. There, at one mean-value k-point, away from Γ, VASP relaxed 15 defect structures with PBEsol, and then, with r²SCAN, the best at each charge that the defect held. A relaxation stops, often at its first step in the second functional, once it is predicted to gain under 4 meV more in the first or 8 meV in the second, and that gain is counted. One that runs out of steps may have up to 50 meV left. The size correction (after Kumagai and Oba) uses a static permittivity of 12.3 to 14.2 by axis.", "O₂ is taken as no richer than at 1000 K and 1 bar, and all else is at 0 K.", "An electron that might trap itself beside it wasn't sought. Only the nearest neighbours are listed, so longer bonds may be left out. HSE06 often makes so wide a gap too narrow, by a few tenths of an eV or, in the widest, by over 2 eV, so levels may lie further from one edge or both than is given, and one just inside the true gap may be missed. The edges' error also passes into the formation energies of charged states, and of those with a shallow or localised carrier.", "The remaining notes are on the crystal's structure and ground state.", "The gap in r²SCAN is typically 20 to 30% too narrow, by our tests."], "caution": "Some of these results are doubtful; see the notes after them.", "structure": {"cell": {"a": 2.991, "c": 7.307}, "sites": [["Mg", "2d", "1/3", "2/3", 0.3341], ["Zn", "1a", 0, 0, 0], ["O", "1b", 0, 0, 0.5], ["O", "2d", "1/3", "2/3", 0.8283]], "relaxed_in": "r²SCAN", "starting_structure": "a calculated one from the Materials Project"}, "values": {"host_band_gap_eV": 4.97, "stable_charges": [0], "transition_levels": [], "formation_energy_with_fermi_level_at_valence_band_top_eV": {"0": -0.33}, "formation_energy_with_fermi_level_in_mid_gap_eV": -0.33, "growth_for_these_energies": {"favours_the_defect": "most", "chemical_potentials_from_elements_at_0_K_eV": {"Mg": -2.67, "Zn": 0.0}, "in_equilibrium_with": ["the phases into which the crystal would decompose, in its place", "solid MgO from the Materials Project", "solid ZnO from the Materials Project"]}}, "ground_state": {"method": "r²SCAN", "program": "our DFT code", "energy_above_hull_meV_per_atom": 34, "magnetic_order": "none"}, "notes_on_the_results": {"notes": ["Its formation energy is below zero at every Fermi level, so either the crystal takes up this defect in bulk, or a competing phase that would limit it isn't listed.", "Aligned by the mean electrostatic potential, HSE06's valence-band top lies 0.92 eV below r²SCAN's, and its conduction-band bottom 0.17 eV above r²SCAN's, whose gap is 3.88 eV with the supercell's settings. Unless it is said below, a deep level stays put while those edges move, so its depth changes by that edge's shift.", "At a charge of 0, it has 6 O at 2.11 Å, where Zn had 6 O at 2.13 Å. At a charge of +1 the defect has the localised hole. 32% of its orbital is on one Zn, with 50% in all on four O nearby. The Zn's 6 bonds to O, of 2.14 Å, shorten by between 0.01 and 0.15 Å.", "These energies put the crystal 34 meV per atom above its competing phases of other formulas, so it is taken as level with them, which narrows the chemical potentials' range or fixes them.", "The following capture's numbers are only for information, and aren't settled, since the energy of one of its two charges isn't. At a charge of +1 the defect can capture an electron from the conduction-band bottom, which frees 4.44 eV. The atoms then move, by 1.2 amu^½ Å in mass-weighted distance, and give 0.90 eV to phonons, so the emission peaks at 3.54 eV. Of that relaxation, 0.41 eV is the correction for the cell's size, mostly for the ions' polarisation beyond it. The motion and its forces are only those within the cell. By the forces that set off that motion, the phonons' mean energy is 68 meV, and so the Huang–Rhys factor is 13. That makes the band 0.58 eV wide at half its height in the cold, and 0.63 eV at 300 K. The two states' parabolas cross 3.5 eV up, which is the classical barrier to capture without light. Any error in HSE06's gap passes into these energies.", "A hole traps itself beside it by 0.53 eV, and in the perfect crystal by 0.51 eV, so the defect hardly binds it, and the energy and levels at a charge of +1 aren't counted.", "These numbers aren't settled, and are only for information. With the Fermi level at the valence-band top, the formation energy came out at 0.71 eV at a charge of +2 and −0.85 eV at +1. A localised carrier's energy is from an orbital of the distorted cell without it, and moves with its band edge from r²SCAN to HSE06. Counted from the valence-band top, the runs put the level (+1/0) at 0.53 eV.", "The remaining notes are on the crystal's structure and ground state.", "Learned potentials relaxed some other structures of this formula and put them higher, and DFT didn't calculate them, so one may still be lower."]}, "run_times": {"this_property": ["Our DFT code, r²SCAN single point (6 atoms, 243 k-points): 3 s on 4 vCPUs (AMD EPYC 9R45).", "Our DFT code, HSE06 single point with band energies (6 atoms, 147 k-points, bands at 3 k-points): 15 s on 16 vCPUs (AMD EPYC).", "Our DFT code, r²SCAN single point with band energies (6 atoms, 400 k-points, bands at 4 k-points): 3 s on 4 vCPUs (AMD EPYC 9R45).", "Our DFT code, r²SCAN DFPT Γ-point phonons, permittivity and Born charges with their ground state (6 atoms, 243 k-points, further k-points of its own for the field's response): 12 s on 4 vCPUs (AMD EPYC 9R45).", "pydefect, finite-size charge corrections, 16 runs: 2 to 3 s each on 4 vCPUs (AMD EPYC), summing to 39 s.", "Its runs, timed or not, include those on the perfect crystal, and any on an element, but not those behind its hull of competing phases."]}}